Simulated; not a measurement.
{"formula": "RbCoRuF6", "space_group": "P-1", "property": "a calculation that gave no result", "of": {"calculation": "magnetocrystalline anisotropy", "settings": {"functional": "r2SCAN", "self-consistent": false}}, "method": {"name": "magnetocrystalline anisotropy, for the crystal as relaxed in r²SCAN+U (U = 2.3 eV on Co)", "program": "dft"}, "notes": ["The remaining notes are on the crystal's structure and ground state.", "r²SCAN+U can choose the wrong magnetic order, or give one to a crystal that really has none.", "With a U, an order of the d orbitals can distort a crystal far more than it really does."], "caution": "The crystal's structure or ground state is in some doubt; see the notes after the results.", "structure": {"cell": {"a": 7.302, "b": 7.332, "c": 7.336, "alpha": 60.49, "beta": 60.74, "gamma": 60.54}, "sites": [["Rb", "2i", 0.3741, 0.3726, 0.3655], ["Co", "1a", 0, 0, 0], ["Co", "1d", 0.5, 0, 0], ["Ru", "1b", 0, 0, 0.5], ["Ru", "1c", 0, 0.5, 0], ["F", "2i", 0.0584, 0.6662, 0.099], ["F", "2i", 0.0629, 0.0961, 0.6654], ["F", "2i", 0.103, 0.6703, 0.671], ["F", "2i", 0.3212, 0.923, 0.9297], ["F", "2i", 0.321, 0.9295, 0.3296], ["F", "2i", 0.3215, 0.3302, 0.9326]], "relaxed_in": "r²SCAN+U (U = 2.3 eV on Co)", "starting_structure": "a calculated one from the Alexandria database"}, "ground_state": {"method": "r²SCAN+U", "program": "dft", "energy_above_hull_meV_per_atom": 52, "magnetic_order": "ferrimagnetic", "kind_of_order_is_decided_in_this_method": false}, "notes_on_the_results": {"notes": ["The anisotropy is not settled, since the spins' response to spin–orbit coupling comes out unstable. An unstable response may be the method's fault, or the calculated collinear order may be no minimum.", "The remaining notes are on the crystal's structure and ground state.", "The crystal's relaxation began in space group Imma with 18 atoms in the primitive cell, and didn't keep that symmetry.", "The magnetic order is undecided, since the lowest states are too close to rank with confidence.", "The gap depends on the order: in r²SCAN+U and on the same k-points, another state, with opposed spins and no net moment, has a gap that is 0.09 eV wider.", "The crystal has moments on Ru, which has no U, and in our tests on such compounds the gap in r²SCAN+U was typically a third of HSE06's.", "The ground state leaves out spin–orbit coupling, which is strong on Ru, and can change or remove the moments, and with them the order and any gap."]}, "run_times": {"this_calculation": ["r²SCAN single point with force-theorem magnetic anisotropy, stopped by an error, 3 runs (18 atoms, 60 k-points, spin-polarised): 90 s to 6.3 min each on 16 vCPUs (Intel Xeon), summing to 10 min."]}}